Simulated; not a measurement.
{"formula": "ThOS", "space_group": "P4/nmm", "property": "relaxed structure and ground state", "method": {"name": "optB86b-vdW", "program": "VASP 6.6.1", "in_general": "The crystal is relaxed with density functional theory in VASP, a plane-wave PAW code, using optB86b-vdW, a nonlocal van der Waals functional, with spin. DFT starts from a learned potential's guess (PET-MAD or PET-OMat) where that lies near the starting structure, and from the starting structure too where the guess goes far. A few collinear magnetic orders are tried wherever a moment survives, and the relaxation keeps the starting symmetry unless such an order lowers it. All this is at 0 K, for perfectly ordered crystals, without zero-point energy, spin–orbit coupling or a Hubbard U. VASP gives the energies, forces and stresses, and our own optimiser moves the atoms and the cell, with the stress corrected for the finite cutoff."}, "notes": ["Thorium has no stable isotope, so this crystal is radioactive."], "structure": {"origin_choice": 2, "cell": {"a": 3.963, "c": 6.757}, "sites": [["Th", "2c", 0.25, 0.25, 0.2003], ["O", "2a", 0.75, 0.25, 0], ["S", "2c", 0.25, 0.25, 0.6386]], "relaxed_in": "optB86b-vdW", "starting_structure": "a measured one from the Crystallography Open Database", "before_relaxation": {"space_group": "P4/nmm", "origin_choice": 2, "cell": {"a": 3.958, "c": 6.747}, "sites": [["Th", "2c", 0.25, 0.25, 0.2008], ["O", "2a", 0.75, 0.25, 0], ["S", "2c", 0.25, 0.25, 0.6383]]}}, "values": {"volume_Å3_per_atom": 17.68, "density_g_per_cm3": 8.77, "formation_energy_eV_per_atom": -3.224, "band_gap_eV": 1.1, "least_direct_gap_eV": 1.1, "magnetic_order": "none"}, "measured": ["Measured at 100 K: a = 3.958 Å and c = 6.747 Å (Koscielski et al., Inorganic Chemistry, 2012; COD 4329799). The relaxed volume is 0.4% larger. In the measured cell, the relaxed fractional coordinates put every atom within 0.01 Å of its measured place."], "notes_on_the_results": {"notes": ["Relaxed ThOS: space group P4/nmm, 6 atoms in the primitive cell, 17.68 Å³ per atom, 8.77 g/cm³", "Neighbours: Th has 4 O at 2.40 Å and 5 S (1 at 2.96 and 4 at 3.01 Å) [1 more S at 3.80 Å]. O has 4 Th at 2.40 Å. S has 5 Th (1 at 2.96 and 4 at 3.01 Å). The shortest Th–Th distance is 3.90 Å.", "Formation energy: −3.224 eV per atom, from fcc Th (space group Fm-3m), O₂ molecules and orthorhombic S₈ (space group Fddd).", "Magnetism: no moments survive from a start with parallel spins.", "Band gap (optB86b-vdW): 1.10 eV, direct, at Γ."]}, "run_times": {"this_calculation": ["VASP, optB86b-vdW single point, 2 runs (6 atoms): 30 s (75 k-points, spin-polarised, light settings) and 35 s (192 k-points) on 16 vCPUs.", "The learned potential PET-OMat, finite-difference Hessian to precondition DFT's relaxation (6 atoms): 8 s on 4 vCPUs (Intel Xeon).", "VASP, optB86b-vdW relaxation (6 atoms, 75 k-points, 4 steps): 67 s on 16 vCPUs (Intel Xeon).", "VASP, optB86b-vdW single point with band energies (6 atoms, 96 k-points, bands at 81 k-points): 55 s on 16 vCPUs (Intel Xeon).", "Together these used 50 vCPU-minutes."]}}